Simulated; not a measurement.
{"series": "The inclusion of four hexagonally stacked layers on (1 1 1) in zinc-blende crystals", "what_changes": "the crystal", "about": "These values are gathered from the members' own records, and the series may have further members that aren't given here. A pair of members is compared in the methods that have both. The methods disagree on it if two put it in opposite orders, each by more than any stated margin, and it's otherwise too close to tell if one is within that margin. Signs are counted likewise. A percentage is null where the mean size is within the margin. Agreement between methods doesn't show that they're right.", "quantities": [{"quantity": "the fault's energy, in mJ/m²", "methods_and_checks": ["r²SCAN relaxed a member in the DFT code, with plane waves and PAW, and any other functional is a single point on that structure, scaled to its own volume but for HSE06 and TASK. Against measured intrinsic, I2 and single Shockley faults in 20 semiconductors, the median error was 10% (6 mJ/m²) in r²SCAN, 11% in HSE06, 18% in PBEsol and 29% in LDA. r²SCAN missed by a factor of 1.7 to 4.6 in ZnO, where it was low, and in GaN, InN, BeO, ZnS and ZnSe, where it was high. Other stackings' energies weren't checked."], "members": [{"member": "BeSe", "r2SCAN": 80.5, "HSE06": 76.8, "PBEsol": 57.7, "LDA": 61.7}, {"member": "BeTe", "r2SCAN": 58.9, "HSE06": 58.4, "PBEsol": 37.4, "LDA": 39.6}, {"member": "BN", "r2SCAN": 434.0, "HSE06": 436.0, "PBEsol": 377.0, "LDA": 405.0}, {"member": "BP", "r2SCAN": 182.0, "HSE06": 179.0, "PBEsol": 117.0, "LDA": 122.0}, {"member": "BAs", "r2SCAN": 139.0, "HSE06": 129.0, "PBEsol": 85.6, "LDA": 86.7}, {"member": "AlN", "r2SCAN": -330.0, "HSE06": -363.0, "PBEsol": -300.0, "LDA": -309.0}, {"member": "AlP", "r2SCAN": 48.2, "HSE06": 40.8, "PBEsol": 27.3, "LDA": 31.6}, {"member": "AlAs", "r2SCAN": 56.8, "HSE06": 49.5, "PBEsol": 40.4, "LDA": 43.3}, {"member": "AlSb", "r2SCAN": 61.2, "HSE06": 57.0, "PBEsol": 47.5, "LDA": 50.3}, {"member": "SiC", "r2SCAN": 52.7, "HSE06": 32.6, "PBEsol": 18.7, "LDA": 22.8}, {"member": "ZnS", "r2SCAN": 25.4, "HSE06": 11.8, "PBEsol": 26.4, "LDA": 33.7}, {"member": "ZnSe", "r2SCAN": 38.4, "HSE06": 26.9, "PBEsol": 39.8, "LDA": 46.7}, {"member": "ZnTe", "r2SCAN": 46.1, "HSE06": 36.5, "PBEsol": 44.8, "LDA": 49.9}, {"member": "GaN", "r2SCAN": -102.0, "HSE06": -136.0, "PBEsol": -86.3, "LDA": -82.5}, {"member": "GaP", "r2SCAN": 97.8, "HSE06": 81.8, "PBEsol": 81.9, "LDA": 88.2}, {"member": "GaAs", "r2SCAN": 109.0, "HSE06": 93.4, "PBEsol": 101.0, "LDA": 107.0}, {"member": "GaSb", "r2SCAN": 99.0, "HSE06": 88.6, "PBEsol": 93.4, "LDA": 98.2}, {"member": "CdS", "r2SCAN": -22.9, "HSE06": -22.5, "PBEsol": -13.7, "LDA": -8.7}, {"member": "CdSe", "r2SCAN": -2.1, "HSE06": -1.8, "PBEsol": 6.6, "LDA": 12.2}, {"member": "CdTe", "r2SCAN": 18.7, "HSE06": 18.6, "PBEsol": 23.9, "LDA": 29.2}, {"member": "InP", "r2SCAN": 41.4, "HSE06": 35.7, "PBEsol": 41.1, "LDA": 47.7}, {"member": "InAs", "note": "In HSE06 the DFT code warned of gap_may_close. That is a numerical caution on a cell with little or no gap, and not a finding.", "r2SCAN": 59.7, "HSE06": 53.8, "PBEsol": 63.9, "LDA": 70.9}, {"member": "InSb", "note": "In HSE06 the DFT code warned of gap_may_close. That is a numerical caution on a cell with little or no gap, and not a finding.", "r2SCAN": 68.4, "HSE06": 64.3, "PBEsol": 70.2, "LDA": 76.2}], "agreement": {"margin": 2.0, "all methods": {"on_each_member's_sign": {"agree": 22, "disagree": 1}, "on_each_pair's_order": {"agree": 223, "disagree": 24, "too_close_to_tell": 6}}, "HSE06 against r2SCAN": {"on_each_member's_sign": {"agree": 22, "disagree": 0, "too_close_to_tell": 1}, "on_each_pair's_order": {"agree": 244, "disagree": 4, "too_close_to_tell": 5}, "mean_difference": -9.26, "mean_absolute_difference_as_percent_of_the_mean_size": 10.0, "mean_absolute_difference_in_changes_between_members_as_percent_of_their_mean_size": 8.7}, "PBEsol against r2SCAN": {"on_each_member's_sign": {"agree": 22, "disagree": 1}, "on_each_pair's_order": {"agree": 228, "disagree": 18, "too_close_to_tell": 7}, "mean_difference": -11.2, "mean_absolute_difference_as_percent_of_the_mean_size": 19.0, "mean_absolute_difference_in_changes_between_members_as_percent_of_their_mean_size": 22.0}, "LDA against r2SCAN": {"on_each_member's_sign": {"agree": 22, "disagree": 1}, "on_each_pair's_order": {"agree": 226, "disagree": 21, "too_close_to_tell": 6}, "mean_difference": -5.98, "mean_absolute_difference_as_percent_of_the_mean_size": 17.8, "mean_absolute_difference_in_changes_between_members_as_percent_of_their_mean_size": 20.3}}}, {"quantity": "the narrowing of the gap in the repeated cell, in eV", "methods_and_checks": ["Repeating the fault confines an edge that it doesn't bind, which lessens a narrowing or makes it negative. A lone fault has no such part. r²SCAN relaxed a member in the DFT code, with plane waves and PAW, and any other functional is a single point on that structure, scaled to its own volume but for HSE06 and TASK. Against 12 measured falls of an exciton's energy at stacking faults, HSE06's narrowing had a median error of 23% (0.03 eV). It was within 15% for six of seven faults in 4H-SiC and 78% too large for the (4,1) fault, and 31 to 52% too small in GaN, ZnO and GaAs. Other boundaries' levels weren't checked. Cells half as long again moved five narrowings by 0.02 eV (14%) on average, and more than doubled 3C-SiC's, which is polar."], "members": [{"member": "BeSe", "HSE06": 0.003, "r2SCAN": 0.0, "TASK": -0.003}, {"member": "BeTe", "HSE06": 0.005, "r2SCAN": 0.001, "TASK": -0.005}, {"member": "BN", "HSE06": 0.055, "r2SCAN": 0.051, "TASK": 0.058}, {"member": "BP", "HSE06": 0.108, "r2SCAN": 0.1, "TASK": 0.104}, {"member": "BAs", "HSE06": 0.072, "r2SCAN": 0.067, "TASK": 0.067}, {"member": "AlN", "HSE06": 0.414, "r2SCAN": 0.424, "TASK": 0.495}, {"member": "AlP", "HSE06": 0.018, "r2SCAN": 0.01, "TASK": 0.013}, {"member": "AlAs", "HSE06": 0.019, "r2SCAN": 0.012, "TASK": 0.011}, {"member": "AlSb", "HSE06": 0.076, "r2SCAN": 0.049, "TASK": 0.026}, {"member": "SiC", "HSE06": 0.148, "r2SCAN": 0.143, "TASK": 0.168}, {"member": "ZnS", "HSE06": -0.006, "r2SCAN": -0.01, "TASK": -0.01}, {"member": "ZnSe", "HSE06": -0.002, "r2SCAN": -0.005, "TASK": -0.007}, {"member": "ZnTe", "HSE06": 0.005, "r2SCAN": 0.003, "TASK": 0.0}, {"member": "GaN", "HSE06": 0.07, "r2SCAN": 0.062, "TASK": 0.083}, {"member": "GaP", "HSE06": 0.043, "r2SCAN": 0.053, "TASK": 0.039}, {"member": "GaAs", "HSE06": 0.031, "r2SCAN": 0.029, "TASK": 0.024}, {"member": "GaSb", "HSE06": 0.028, "r2SCAN": 0.034, "TASK": 0.029}, {"member": "CdS", "HSE06": 0.008, "r2SCAN": 0.006, "TASK": 0.013}, {"member": "CdSe", "HSE06": 0.0, "r2SCAN": 0.0, "TASK": 0.004}, {"member": "CdTe", "HSE06": -0.005, "r2SCAN": -0.006, "TASK": -0.005}, {"member": "InP", "HSE06": 0.0, "r2SCAN": -0.002, "TASK": -0.005}, {"member": "InAs", "note": "In HSE06 the DFT code warned of gap_may_close. That is a numerical caution on a cell with little or no gap, and not a finding.", "HSE06": -0.006, "r2SCAN": -0.001, "TASK": -0.003}, {"member": "InSb", "note": "In HSE06 the DFT code warned of gap_may_close. That is a numerical caution on a cell with little or no gap, and not a finding.", "HSE06": 0.003, "TASK": 0.005}], "agreement": {"margin": 0.01, "all methods": {"on_each_member's_sign": {"agree": 11, "disagree": 0, "too_close_to_tell": 12}, "on_each_pair's_order": {"agree": 175, "disagree": 2, "too_close_to_tell": 76}}, "TASK against HSE06": {"on_each_member's_sign": {"agree": 12, "disagree": 0, "too_close_to_tell": 11}, "on_each_pair's_order": {"agree": 182, "disagree": 2, "too_close_to_tell": 69}, "mean_difference": 0.000609, "mean_absolute_difference_as_percent_of_the_mean_size": 22.2, "mean_absolute_difference_in_changes_between_members_as_percent_of_their_mean_size": 24.1}, "r2SCAN against HSE06": {"on_each_member's_sign": {"agree": 11, "disagree": 0, "too_close_to_tell": 11}, "on_each_pair's_order": {"agree": 172, "disagree": 0, "too_close_to_tell": 59}, "mean_difference": -0.00291, "mean_absolute_difference_as_percent_of_the_mean_size": 11.2, "mean_absolute_difference_in_changes_between_members_as_percent_of_their_mean_size": 10.0}}}]}